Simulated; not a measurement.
{"formula": "Ga2O3", "space_group": "Pna2_1", "property": "spontaneous polarisation and its reversal", "method": {"name": "r²SCAN, by the Berry phase along a path from a relaxed non-polar structure, at 0 K", "program": "The DFT code, with our own scripts for that structure, the path, the branch and the barrier", "known_error": "In our tests on 22 ferroelectric phases, the polarisation at 0 K was typically 28% from the one measured at finite temperature and usually too high, by half or more in all five with barriers under 5 meV per atom. At worst it was 6.6 times the measured one in SrBi₂Ta₂O₉ and 3.5 times in Sn₂P₂S₆, or 1.9 and 2.3 times other published values, which we took up only after seeing those misses. No measurement tests the barrier or the field."}, "notes": ["The polarisation is the change from the reference, a non-polar structure halfway to the reversed crystal, on the one branch that the Berry phase follows over 8 points of a path from there to the crystal, which are interpolated and not relaxed. It is the charge that this route carries, and one that moves other atoms, or turns whole molecules, can give another size or the opposite sign.", "The reference was relaxed with its symmetry held, and is given with its own axes, origin and order of sites.", "The reference is the top of the path. Another route could be easier.", "The ideal field comes from the path's steepest slope of the energy against the polarisation, with the whole crystal turning over at once. Real crystals switch at far lower fields, by moving the walls between domains, if they don't break down first.", "Of six far references that were found, DFT was given only the two that a learned potential, PET-OMat, chose after relaxing each itself. No value here is the potential's.", "The remaining notes are on the crystal's structure and ground state.", "The gap in r²SCAN is typically 20 to 30% too narrow, by our tests."], "caution": "Some of these results are doubtful; see the notes after them.", "structure": {"cell": {"a": 5.043, "b": 8.671, "c": 9.285}, "sites": [["Ga", "4a", 0.1788, 0.0319, 0], ["Ga", "4a", 0.1785, 0.3483, 0.2023], ["Ga", "4a", 0.1875, 0.6617, 0.013], ["Ga", "4a", 0.1922, 0.3493, 0.7907], ["O", "4a", 0.021, 0.1675, 0.1422], ["O", "4a", 0.0221, 0.4881, 0.637], ["O", "4a", 0.0272, 0.8247, 0.1306], ["O", "4a", 0.1509, 0.0019, 0.4075], ["O", "4a", 0.1508, 0.6708, 0.375], ["O", "4a", 0.1536, 0.3409, 0.4018]], "relaxed_in": "r²SCAN", "starting_structure": "a calculated one from the Materials Cloud three-dimensional crystals database, as copied in the data set Massive Atomic Diversity"}, "values": {"spontaneous_polarisation_μC_per_cm2": 24.2, "switching_barrier_upper_bound_meV_per_atom": 17.2, "polar_well_depth_upper_bound_meV_per_atom": 17.2, "ideal_switching_field_upper_bound_MV_per_cm": 17.6, "its_components_along_the_axes_μC_per_cm2": {"c": -24.2}, "quanta_between_branches_μC_per_cm2": {"c": 36.6}, "shifts_along_the_polarisation_Å": {"Ga1": 0.15, "Ga2": 0.14, "Ga3": 0.02, "Ga4": 0.22, "O1": 0.06, "O2": -0.08, "O3": -0.02, "O4": -0.04, "O5": 0.07, "O6": 0.01}, "reference_band_gap_eV": 3.04, "reference_energy_above_the_crystal_meV_per_atom": 17.2, "reference_structure": {"space_group": "Pbcn", "cell": {"a": 9.369, "b": 8.776, "c": 4.987}, "sites": [["Ga", "4c", 0, 0.0897, 0.25], ["Ga", "4c", 0, 0.7207, 0.25], ["Ga", "8d", 0.2013, 0.4001, 0.2387], ["O", "8d", 0.1125, 0.0857, 0.5947], ["O", "8d", 0.1128, 0.2418, 0.0645], ["O", "8d", 0.1326, 0.4192, 0.5841]]}}, "ground_state": {"method": "r²SCAN", "program": "dft", "energy_above_hull_meV_per_atom": 16, "magnetic_order": "none"}, "notes_on_the_results": {"notes": ["The shifts of the crystal's sites run from the reference to the crystal, and are measured from the mean of the O atoms. The largest shift in any direction is 0.44 Å, of O.", "The path has a gap at every point that was calculated.", "Another reference, in space group P2/c, lies 76.3 meV per atom above the crystal. Its unrelaxed path's barrier is 92.8 meV per atom. By that route the polarisation would be 30.8 μC/cm² along +c, since other atoms end in other places, and so more or less charge is carried across the crystal.", "Another reference, in space group Pnna, lies 102 meV per atom above the crystal. Its unrelaxed path's barrier is 102 meV per atom. It gives the same polarisation.", "Another reference, in space group Pmna, lies 105 meV per atom above the crystal. Its unrelaxed path's barrier is 105 meV per atom. It gives the same polarisation.", "Another reference, in space group Pnnm, lies 88.1 meV per atom above the crystal. Its unrelaxed path's barrier is 140 meV per atom. It gives the same polarisation.", "Another reference, in space group Pmna, lies 105 meV per atom above the crystal. Its unrelaxed path's barrier is 186 meV per atom. It gives the same polarisation.", "The search went on to far references, which take a large shear, or a shift of over 1.2 Å for some atom or 0.56 Å as a root mean square. Their paths' values are printed only for comparison, since a real crystal may well not switch by so long a route.", "A far one, in space group Pccn, lies 178 meV per atom above the crystal. Its unrelaxed path's barrier is 206 meV per atom, and it carries 85.8 μC/cm².", "A far one, in space group Pbcn, lies 17.2 meV per atom above the crystal. Its unrelaxed path's barrier is 382 meV per atom, and it carries 24.2 μC/cm².", "The remaining notes are on the crystal's structure and ground state.", "The crystal lies 16 meV per atom above another structure of this formula, a measured one (COD 2004987) in space group C2/m."]}, "run_times": {"this_property": ["r²SCAN relaxation, 17 runs (40 atoms): from 12 s (24 k-points, 2 steps) to 29 s (24 k-points, 8 steps) on 16 vCPUs (AMD EPYC), summing to 5.6 min.", "r²SCAN single point, 4 runs (40 atoms): from 13 s (108 k-points) to 14 s (90 k-points) on 16 vCPUs (AMD EPYC), summing to 55 s.", "r²SCAN single point with band energies, 16 runs (40 atoms, 24 k-points): from 10 s (bands at 9 k-points) to 26 s (bands at 68 k-points) on 16 vCPUs (AMD EPYC), summing to 4.7 min.", "r²SCAN single point with band energies, 3 runs (40 atoms, 24 k-points): from 16 s (bands at 4 k-points) to 26 s (bands at 6 k-points) on 4 vCPUs (AMD EPYC), summing to 67 s.", "r²SCAN single point with Berry-phase polarisation, 24 runs (40 atoms, 45 k-points): 2.6 to 6.1 min each on 4 vCPUs (AMD EPYC), summing to 94 min.", "r²SCAN single point with Berry-phase polarisation, 37 runs (40 atoms, 45 k-points): 62 s to 2.3 min each on 16 vCPUs (AMD EPYC), summing to 57 min.", "The learned potential PET-OMat, screening of polarisation-switching paths (40 atoms, 6 paths): 39 s on 4 vCPUs (Intel Xeon).", "Together these used 25 vCPU-hours."]}}